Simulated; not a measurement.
{"material": "amorphous SiO₂/largely crystalline HfO₂ with an oxide layer of 75% Po and 25% Lu", "family": "dipole layers between amorphous silica and largely crystalline hafnia", "design": {"dopant": "Lu", "codopant": "Po", "share": 75}, "added_cations_1e14_per_cm2": {"Lu": 1.81, "Po": 5.44}, "method": "Learned potentials made this structure. NEP89 quenched the two films, and PET-MAD relaxed them, and then, with every mass set to 25 u, melted the middle of the stack at 5000 K, held it at 3200 K for 4.5 ps, cooled it to 1400 K in 9 ps and then to 100 K, and relaxed it. r²SCAN at 500 eV (PAW, Γ point, dipole correction) then relaxed it for up to 12 steps, towards 0.12 eV/Å. Atoms tagged 0 stayed where the potentials put them, and those tagged 2 moved as one body. The undoped stacks' and crystalline oxides' values were calculated beforehand in the DFT code, with the same PAW files. A threshold shift is the vacuum step of a blank, which is the same stack with a layer of HfO₂, less this stack's.", "check_against_measurements": "This method missed its check: for six elements, differences between mean shifts were 0.32 V off, where 0.25 was allowed and predicting no change gives 0.44. That supports a large change's direction, and not its size. The other quantities are unchecked. No measured shift was compared for Lu. No measured shift was compared for Po.", "limits": "There is no silicon channel, gate metal or fixed charge, and the layer was put at the interface by hand. The potentials have no explicit long-range electrostatics. PET-MAD's energies favour large dipoles more than r²SCAN's do, so it probably exaggerates differences between layers. The slab's free faces can set its gap. The melt's height is fixed by an assumed volume for each oxide, which the added thickness mostly repeats.", "note": "This is one small glass. Its step scatters from glass to glass by 0.6 to 1.2 V, depending on the layer, so only the mean of many is a prediction. A state's shares are as the DFT code divides it among the atoms, and another division would give other shares.", "zero_of_the_shifts": "The blank only adds HfO₂ to HfO₂, which should shift nothing, yet its vacuum step lies 0.26 ± 0.05 V from that of the stack with no layer, for an unknown cause. So the zero of these shifts is unsure by about that much, and those from the blank were mostly more negative than the measured ones.", "threshold_shift_of_all_cells_V": {"mean": -0.796, "standard_error": 0.071, "cells": 125, "mean_from_the_stack_with_no_layer": -0.527}, "r2SCAN": {"vacuum_step_hafnia_less_silica_eV": -0.629, "slab_gap_eV": 2.065, "highest_filled_state_shares": {"O": 0.88, "Si": 0.0, "Hf": 0.03, "Po": 0.01, "Lu": 0.07}, "lowest_empty_state_shares": {"O": 0.49, "Si": 0.0, "Hf": 0.03, "Po": 0.47, "Lu": 0.01}, "threshold_shift_V": -1.011, "largest_force_left_eV_per_angstrom": 0.228, "dopants": {"Lu": {"effective_coordination_number": 5.1, "oxygen_bond_angstrom": 2.246, "share_of_its_oxygens_on_Si": 0.36, "share_of_its_oxygens_on_Hf": 0.36}, "Po": {"effective_coordination_number": 3.97, "oxygen_bond_angstrom": 2.115, "share_of_its_oxygens_on_Si": 0.27, "share_of_its_oxygens_on_Hf": 0.62}}, "Si_O_Si_bridges": 43, "oxygens_on_one_Si": 10, "O_O_bonds": 0}, "HSE06_on_that_structure": {"vacuum_step_hafnia_less_silica_eV": -0.7, "slab_gap_eV": 3.013}, "structure_from_the_learned_potentials": {"cell_angstrom": [10.5, 10.5, 29.0], "elements": "O O Si O Si O Si O O O O Si O Si O O Si O O O O O O Si O O O O Si O O O Si Si Si O O Si O O Si O Si O O Si Si O O Si O Si Si O Si Si O O O O O O O O O O O Si O O Si Si O O Hf Hf O O O Hf Hf O O O O Hf Hf O Hf O Hf Hf O O O O O O O Hf Hf O O O O O O O O O Hf Hf O O O Hf Hf O O Hf O Hf O O O O Hf O Hf Hf O Hf Hf O O O O O Hf O Hf O O O O Po O Po Lu O O O Po O Lu O O O Po O O O O O O Po Po", "tags": "00001100111011010101000000110000100001011011001110101111010001100100101011122122111212212221211121221111211112211212122221222111222112221212122111111111111111111111111", "positions_angstrom": [[2.664, 7.051, 7.227], [5.564, 3.476, 7.698], [6.219, 0.589, 6.728], [2.446, 10.055, 8.638], [5.227, 4.233, 11.447], [8.238, 9.868, 9.996], [6.163, 3.412, 6.198], [1.375, 8.033, 5.194], [6.328, 0.3, 12.382], [6.852, 6.758, 9.843], [9.855, 8.014, 11.358], [8.824, 4.387, 7.016], [5.078, 5.863, 11.507], [5.306, 10.124, 11.312], [7.292, 1.156, 7.84], [0.756, 5.653, 11.001], [5.41, 6.345, 5.704], [4.168, 7.179, 9.513], [6.736, 7.254, 5.395], [0.245, 10.095, 9.996], [0.376, 8.959, 7.446], [8.032, 5.595, 7.696], [9.531, 3.603, 8.256], [0.558, 3.048, 8.278], [3.46, 4.846, 8.277], [6.916, 9.828, 5.994], [6.765, 3.842, 11.41], [5.824, 0.292, 9.909], [0.179, 8.973, 5.847], [4.008, 6.889, 5.01], [3.392, 2.081, 8.298], [5.607, 4.732, 5.38], [0.431, 4.052, 11.134], [7.649, 8.38, 6.186], [3.836, 6.4, 8.154], [9.908, 4.815, 5.875], [5.872, 1.86, 5.731], [9.53, 9.611, 10.997], [5.21, 6.528, 7.303], [1.327, 7.8, 9.607], [8.079, 2.929, 11.553], [7.77, 8.082, 7.796], [5.433, 7.116, 10.533], [9.497, 6.65, 9.288], [9.162, 8.438, 5.548], [3.307, 0.58, 7.676], [8.006, 6.801, 8.725], [9.415, 10.191, 12.482], [9.336, 3.908, 11.238], [0.934, 4.253, 5.77], [9.982, 10.241, 15.947], [4.21, 3.451, 8.562], [7.364, 0.671, 9.47], [3.997, 1.237, 13.99], [1.086, 9.244, 8.886], [6.466, 8.575, 15.312], [0.987, 2.714, 5.148], [4.51, 3.509, 10.173], [1.383, 4.032, 7.299], [1.86, 5.415, 5.136], [4.829, 0.07, 7.424], [1.024, 3.203, 9.834], [8.0, 1.884, 10.312], [2.594, 0.757, 6.221], [7.766, 3.491, 6.216], [8.279, 2.332, 13.049], [0.278, 0.039, 5.341], [2.464, 6.873, 5.607], [5.51, 8.507, 11.323], [0.528, 1.597, 7.53], [0.133, 6.998, 10.353], [1.073, 1.298, 6.0], [7.587, 5.427, 16.99], [4.486, 3.76, 12.814], [6.272, 3.518, 17.459], [2.446, 8.757, 23.569], [0.976, 8.76, 22.176], [1.954, 9.139, 18.852], [8.947, 8.768, 21.968], [2.448, 1.755, 23.568], [8.898, 8.817, 19.809], [1.992, 1.662, 18.382], [5.293, 5.293, 18.337], [1.3, 0.008, 23.99], [2.575, 6.725, 19.518], [2.447, 5.253, 23.566], [10.364, 3.506, 22.453], [0.638, 2.551, 16.046], [7.701, 5.258, 23.553], [3.745, 7.006, 23.939], [5.11, 7.007, 22.463], [8.942, 1.584, 19.785], [3.744, 0.006, 23.944], [9.752, 1.28, 18.004], [0.15, 5.092, 18.198], [5.761, 7.123, 15.76], [8.947, 1.757, 21.971], [7.164, 8.904, 16.777], [0.979, 5.256, 22.17], [5.108, 0.007, 22.466], [3.981, 5.275, 19.895], [3.241, 7.538, 14.383], [4.404, 0.065, 20.197], [4.87, 2.313, 18.114], [3.693, 8.761, 21.983], [7.876, 0.08, 14.849], [2.615, 3.82, 19.448], [4.932, 3.491, 20.433], [10.051, 8.827, 18.155], [6.222, 8.758, 22.17], [5.111, 3.506, 22.463], [6.207, 7.091, 17.909], [10.043, 3.399, 20.31], [6.225, 1.755, 22.176], [1.489, 0.935, 13.446], [10.366, 7.008, 22.452], [3.744, 8.668, 19.741], [8.998, 7.01, 23.921], [6.554, 0.005, 23.988], [7.7, 8.759, 23.555], [8.95, 5.259, 21.968], [9.42, 9.218, 14.279], [1.3, 3.507, 23.99], [8.996, 0.01, 23.931], [3.696, 1.754, 21.982], [10.208, 7.107, 20.212], [8.278, 5.914, 15.15], [7.58, 7.44, 19.277], [7.702, 1.756, 23.559], [10.362, 0.01, 22.456], [3.745, 3.503, 23.939], [8.236, 0.25, 16.977], [0.944, 10.476, 17.557], [6.225, 5.258, 22.169], [6.555, 3.511, 23.984], [1.303, 7.005, 23.984], [4.951, 7.05, 20.41], [8.995, 3.509, 23.924], [0.976, 7.296, 18.505], [3.696, 5.253, 21.983], [3.773, 1.971, 19.677], [0.978, 1.758, 22.174], [6.556, 7.009, 23.983], [2.265, 10.152, 16.254], [4.765, 8.373, 18.132], [8.981, 4.981, 19.515], [0.952, 8.717, 13.972], [1.326, 6.812, 14.647], [10.245, 2.693, 14.089], [5.194, 4.03, 15.796], [1.603, 6.874, 16.657], [6.817, 5.347, 13.873], [2.911, 1.809, 12.361], [7.761, 3.263, 19.016], [2.938, 9.759, 14.416], [10.098, 0.024, 20.399], [3.744, 10.41, 11.65], [1.071, 3.462, 12.5], [6.254, 1.195, 14.203], [5.381, 9.709, 14.814], [9.56, 4.593, 14.628], [9.758, 7.325, 15.188], [7.623, 8.056, 14.28], [7.796, 10.497, 19.103], [7.224, 1.925, 16.591], [1.655, 3.559, 17.474], [4.907, 5.456, 14.414]]}, "structure_after_r2SCAN": {"cell_angstrom": [10.5, 10.5, 29.0], "elements": "O O Si O Si O Si O O O O Si O Si O O Si O O O O O O Si O O O O Si O O O Si Si Si O O Si O O Si O Si O O Si Si O O Si O Si Si O Si Si O O O O O O O O O O O Si O O Si Si O O Hf Hf O O O Hf Hf O O O O Hf Hf O Hf O Hf Hf O O O O O O O Hf Hf O O O O O O O O O Hf Hf O O O Hf Hf O O Hf O Hf O O O O Hf O Hf Hf O Hf Hf O O O O O Hf O Hf O O O O Po O Po Lu O O O Po O Lu O O O Po O O O O O O Po Po", "tags": "00001100111011010101000000110000100001011011001110101111010001100100101011122122111212212221211121221111211112211212122221222111222112221212122111111111111111111111111", "positions_angstrom": [[2.664, 7.051, 7.227], [5.564, 3.476, 7.698], [6.219, 0.589, 6.728], [2.446, 10.055, 8.638], [5.316, 4.26, 11.369], [8.211, 9.879, 9.958], [6.163, 3.412, 6.198], [1.375, 8.033, 5.194], [6.325, 0.418, 12.289], [6.821, 6.772, 9.81], [9.835, 8.112, 11.365], [8.824, 4.387, 7.016], [5.099, 5.885, 11.482], [5.325, 10.165, 11.281], [7.292, 1.156, 7.84], [0.739, 5.708, 11.072], [5.41, 6.345, 5.704], [4.148, 7.196, 9.508], [6.736, 7.254, 5.395], [0.231, 10.152, 9.914], [0.376, 8.959, 7.446], [8.032, 5.595, 7.696], [9.531, 3.603, 8.256], [0.558, 3.048, 8.278], [3.46, 4.846, 8.277], [6.916, 9.828, 5.994], [6.866, 3.975, 11.19], [5.801, 0.32, 9.856], [0.179, 8.973, 5.847], [4.008, 6.889, 5.01], [3.392, 2.081, 8.298], [5.607, 4.732, 5.38], [0.488, 4.08, 11.146], [7.649, 8.38, 6.186], [3.836, 6.4, 8.154], [9.908, 4.815, 5.875], [5.872, 1.86, 5.731], [9.53, 9.7, 10.919], [5.21, 6.528, 7.303], [1.294, 7.821, 9.621], [8.096, 2.979, 11.477], [7.77, 8.082, 7.796], [5.423, 7.156, 10.516], [9.459, 6.646, 9.358], [9.162, 8.438, 5.548], [3.307, 0.58, 7.676], [7.997, 6.802, 8.724], [9.488, 10.376, 12.361], [9.407, 3.884, 11.219], [0.934, 4.253, 5.77], [10.089, 10.356, 15.57], [4.21, 3.451, 8.562], [7.348, 0.689, 9.452], [4.014, 1.356, 13.939], [1.085, 9.252, 8.87], [6.562, 8.612, 15.096], [0.987, 2.714, 5.148], [4.526, 3.512, 10.16], [1.383, 4.032, 7.299], [1.86, 5.415, 5.136], [4.829, 0.07, 7.424], [1.065, 3.252, 9.82], [8.016, 1.897, 10.272], [2.594, 0.757, 6.221], [7.766, 3.491, 6.216], [8.194, 2.408, 12.983], [0.278, 0.039, 5.341], [2.464, 6.873, 5.607], [5.528, 8.546, 11.298], [0.528, 1.597, 7.53], [0.106, 7.04, 10.396], [1.073, 1.298, 6.0], [7.873, 5.512, 16.986], [4.72, 3.74, 12.768], [6.209, 3.488, 17.348], [2.506, 8.904, 23.171], [1.036, 8.908, 21.778], [2.005, 9.317, 18.494], [9.007, 8.916, 21.571], [2.508, 1.903, 23.171], [8.988, 8.98, 19.454], [1.964, 1.784, 18.242], [5.29, 5.399, 17.932], [1.361, 0.156, 23.592], [2.64, 6.914, 19.158], [2.507, 5.401, 23.169], [10.424, 3.654, 22.056], [0.949, 2.188, 15.887], [7.761, 5.406, 23.155], [3.805, 7.153, 23.541], [5.17, 7.155, 22.066], [9.002, 1.76, 19.447], [3.804, 0.154, 23.546], [9.732, 1.45, 17.636], [0.169, 5.199, 17.78], [5.9, 7.141, 15.579], [9.007, 1.905, 21.573], [7.298, 8.917, 16.55], [1.039, 5.403, 21.772], [5.168, 0.155, 22.068], [4.002, 5.426, 19.513], [3.409, 7.521, 14.071], [4.48, 0.208, 19.849], [4.709, 2.342, 17.727], [3.753, 8.909, 21.585], [7.972, 0.204, 14.64], [2.617, 4.009, 19.065], [4.967, 3.623, 20.004], [10.1, 9.029, 17.752], [6.283, 8.906, 21.772], [5.171, 3.654, 22.065], [6.227, 7.246, 17.766], [10.106, 3.536, 19.879], [6.285, 1.903, 21.779], [1.523, 0.929, 13.227], [10.426, 7.155, 22.054], [3.782, 8.845, 19.353], [9.058, 7.158, 23.524], [6.614, 0.153, 23.59], [7.76, 8.906, 23.157], [9.011, 5.407, 21.57], [9.48, 9.199, 14.028], [1.36, 3.655, 23.592], [9.056, 0.158, 23.534], [3.757, 1.902, 21.585], [10.295, 7.254, 19.79], [8.596, 5.691, 15.098], [7.697, 7.525, 19.039], [7.762, 1.904, 23.161], [10.422, 0.158, 22.058], [3.805, 3.65, 23.541], [8.307, 0.285, 16.72], [1.024, 10.716, 17.13], [6.285, 5.406, 21.771], [6.616, 3.658, 23.586], [1.363, 7.152, 23.587], [5.074, 7.185, 19.932], [9.055, 3.656, 23.526], [1.054, 7.513, 18.137], [3.757, 5.401, 21.585], [3.731, 2.068, 19.385], [1.039, 1.906, 21.776], [6.616, 7.157, 23.585], [2.41, 10.181, 15.972], [4.846, 8.606, 17.769], [8.986, 5.141, 19.061], [1.061, 8.717, 13.728], [1.509, 6.84, 14.328], [10.362, 2.325, 13.992], [5.517, 4.039, 15.532], [1.712, 6.958, 16.317], [7.14, 5.381, 13.747], [2.996, 1.858, 12.298], [7.735, 3.372, 18.783], [3.116, 9.739, 14.152], [10.184, 0.177, 20.009], [3.758, 10.424, 11.648], [1.157, 3.473, 12.48], [6.322, 1.307, 14.128], [5.452, 9.748, 14.673], [9.808, 4.264, 14.76], [9.839, 7.221, 14.804], [7.659, 8.214, 13.979], [7.837, 10.609, 18.817], [7.136, 1.89, 16.424], [1.627, 3.627, 17.223], [5.225, 5.516, 14.25]]}, "run_times": ["melt and quench of 2 cells with the learned potential PET-MAD, 64 runs (167 atoms): 2,198 to 5,566 s each on 4 vCPUs (AMD EPYC, Intel Xeon).", "r²SCAN relaxation, 126 runs (167 atoms): 464 to 2,508 s each on 16 vCPUs (AMD EPYC, Intel Xeon).", "HSE06 single point, 4 runs (167 atoms): 649 to 1,400 s each on 16 vCPUs (AMD EPYC, Intel Xeon)."]}